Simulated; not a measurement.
{"fragment": "Al(CH3)2", "formula": "AlC2H6", "covered_by": "Al*, 4 in the cell, or 3.9 a nm²", "face": "IrAl(110)", "about": "Part of a network of reactions for the thermal atomic layer deposition of IrAl on itself. The slab was cut from the crystal at rev-vdW-DF2's lattice (a = 3.006 Å), and is 6.5 Å thick, with its lowest 50% of atoms held and Al and Ir outermost. In rev-vdW-DF2 it had the lowest surface energy, by only 1 to 3%, of 8 endings of 5 low-index faces that aren't polar, each in its smallest cell, at chemical potentials midway between those of the film's equilibria with its two neighbouring solids. In rev-vdW-DF2's tests of this slab with Cl, CO and an adatom, a finer k-mesh than the energies' moved an energy of adsorption by up to 0.04 eV (2.2%), a wider cell (where the site was the same) by 0.02 eV (1.0%), and more held layers by 0.08 eV (4.1%), where the percentages are of those energies' mean size.", "method": "Plane-wave PAW DFT in our DFT code. rev-vdW-DF2 made the structures and vibrations, from starts that learned potentials proposed, and r²SCAN+rVV10, optB88-vdW and RPBE are single points on those structures. optB88-vdW is close kin to rev-vdW-DF2, so their agreement shows little. RPBE has no dispersion, so it binds large fragments too weakly, to the slab and to each other. A star marks what is adsorbed. Energies are electronic, with no zero-point energy unless they say so. PET-MAD ran with D3 dispersion. The slab is Al32Ir32, with its lowest 32 atoms held, in a cell of 1.02 nm² by 25 Å, with a dipole correction. Its k-mesh is 2×2 shifted for structures and 3×3 for energies, which are extrapolated from a Gaussian smearing of 0.2 eV. Each energy had a search for lower electronic states. rev-vdW-DF2's also tested for a magnet, and the other methods have spin only where it found one. In a bond or a structure the slab's atoms are marked (s) and the layer's (l), and z is from the slab's highest atom under the layer alone. Atoms count as bonded within 1.22 times the sum of their covalent radii plus 0.1 Å, and hollows of different stacking aren't told apart. Wavenumbers are with the slab held still, so by the reduced mass the stretch of a bond to one of its atoms is too low, by up to about half where that atom is much the lighter. The layer is held still too, so the stretch of a heavy atom's bond to one of its light atoms can be several times too low. The layer serves as the surface. Its atoms stay near their places in the lowest arrangement found in which all touch the slab, and none of the slab's moves by over about 1.8 Å. Each energy is taken against that layer alone. Whatever the equation names is added to the whole layer. Whether such a layer would form, or last at a process's temperature, isn't tested here.", "the_layer_alone_in_rev-vdW-DF2": {"copies_by_their_bonds": {"Al to 2 Al and 2 Ir": 4}}, "known_errors": ["Against 9 binding energies of H, O and small molecules on Ru, Rh and Ir, derived from measurements, the mean absolute error was 0.33 eV (29% of the mean size) in rev-vdW-DF2, 0.49 (43%) in r²SCAN+rVV10, 0.33 (29%) in optB88-vdW and 0.29 (25%) in RPBE. In rev-vdW-DF2, all of them were too strong. RPBE's error is mostly that of NH₃ and two alkanes, which it binds too weakly or not at all. In rev-vdW-DF2, 7 differences between them of over 0.2 eV (0.61 on average) were 25% off, and 100% had the right sign. So rev-vdW-DF2 missed our pass mark (0.2 eV and 25%, with differences under 50% off and 85% right in sign). Trends between faces are barely tested. No measured case had a halogen, a precursor or a large ligand, or was on Mo or a compound.", "In all 26 whole reactions that were checked against tabulated enthalpies (of metal halides, carbonyls and RuO₄), all four methods put the way from the gaseous precursor to the film too far uphill, by a mean 1.6 to 1.9 eV a molecule (47% to 57% of the mean size). Their spread doesn't show this error, and how it's shared among the steps is unknown.", "That check is of clean faces. Among spectators only two values were checked, water's binding among O on Ru and CO's barrier to burning among O on Rh (with 0.44 of a layer, against the measured 0.5), and the mean absolute error was 0.18 eV (20% of the mean size) in rev-vdW-DF2, 0.33 (37%) in r²SCAN+rVV10, 0.18 (21%) in optB88-vdW and 0.27 (30%) in RPBE. These are too few for a pass.", "A lower arrangement may exist. A fragment that is no step's reactant has seldom had such a start.", "Of 161 random states and tops on covered faces, a search twice as long from another seed found one lower by over 0.1 eV for 29 (18%), by 1.12 eV at most, and only a higher one for 25. It found one for 1 of the 2 that had none.", "In 14 random cases with no spin in the narrower cells, VASP's r²SCAN+rVV10 gave the saddles' heights over their two ends within 0.008 eV of this program's on average (1.0% of their mean size), and 0.04 eV at worst."], "search": "The learned potential PET-MAD relaxed 112 starts, and then 64 changes to the lowest. Another learned potential relaxed the lowest again, with more starts. DFT relaxed 2 of the proposed structures.", "reaction": "Al(solid) + 2 CH4(g) → Al(CH3)2* + H2(g)", "its_energy_eV": {"covered": {"rev-vdW-DF2": -0.26, "r²SCAN+rVV10": -0.34, "optB88-vdW": -0.39, "RPBE": 0.49, "range": "0.88 eV, 238% of their mean size (0.13 eV without RPBE)", "signs": "differ, but only by RPBE's"}, "clean": {"rev-vdW-DF2": -0.48, "r²SCAN+rVV10": -0.64, "optB88-vdW": -0.54, "RPBE": 0.26}}, "rise_from_the_clean_face_eV": {"rev-vdW-DF2": 0.22, "r²SCAN+rVV10": 0.3, "optB88-vdW": 0.14, "RPBE": 0.23, "range": "0.16 eV, 72% of their mean size (0.16 eV without RPBE)", "signs": "agree"}, "in_rev-vdW-DF2": {"bonded": "Al to 4 Al and 2 Ir", "bonded_on_the_clean_face": "Al to 2 Al and 2 Ir; C to 1 Ir", "bonds_to_the_slab_Å": {"Al1–Ir(s)": [2.68, 2.68], "Al1–Al(s)": [3.06, 3.06], "Al1–Al(l)": [3.12, 3.12]}, "own_bonds_Å": {"Al1–C2": 2.0, "C2–H3": 1.1, "C2–H4": 1.1, "C2–H5": 1.1, "Al1–C6": 2.0, "C6–H7": 1.1, "C6–H8": 1.1, "C6–H9": 1.1}, "bader_charge_e": 0.53, "bader_charges_e": {"Al1": 2.1, "C2": -0.71, "H3": -0.02, "H4": -0.03, "H5": -0.02, "C6": -0.71, "H7": -0.03, "H8": -0.02, "H9": -0.02}, "work_function_eV": {"the_layer_alone": 4.16, "with_it": 4.43}, "wavenumbers_cm-1": "61 89 99 104 110 155 155 159 217 544 561 571 610 629 708 1169 1175 1381 1388 1393 1395 2895 2901 2962 2962 2980 2981", "structure_Å": "Al1 0.00 0.00 2.10; C2 1.33 -0.94 3.27; H3 0.80 -1.67 3.91; H4 2.14 -1.48 2.76; H5 1.79 -0.21 3.95; C6 -1.33 0.94 3.27; H7 -2.11 1.53 2.76; H8 -1.84 0.20 3.90; H9 -0.80 1.62 3.95; Al(s) -1.77 1.25 -0.06; Al(s) 1.77 -1.25 -0.06; Ir(s) 0.85 1.20 -0.14; Ir(s) -0.85 -1.20 -0.14; Al(l) -1.79 -2.53 1.74; Al(l) 1.79 2.53 1.74"}, "run_times": ["a search for a fragment's layers with the learned potential PET-MAD (84 atoms): 885 s on 16 vCPUs (AMD EPYC).", "anneals by molecular dynamics, and relaxations with a learned potential, and not DFT (68 atoms): 103 s on one shared H100.", "relaxations with a learned potential, and not DFT, 2 runs (68 to 77 atoms): 1 to 22 s each on one shared H100.", "rev-vdW-DF2 relaxation of a slab in our DFT code, 6 runs (68 to 77 atoms): 38 to 118 s each on 16 vCPUs (AMD EPYC, Intel Xeon).", "rev-vdW-DF2 single point on a slab in our DFT code, with a search for lower electronic states, 5 runs (68 to 77 atoms): 30 to 231 s each on 16 vCPUs (AMD EPYC, Intel Xeon).", "a search for a fragment's poses with the learned potential PET-MAD (77 atoms): 386 s on 16 vCPUs (AMD EPYC).", "r²SCAN+rVV10 single point on a slab in our DFT code, with a search for lower electronic states, 2 runs (68 to 77 atoms): 124 to 181 s each on 16 vCPUs (AMD EPYC, Intel Xeon).", "optB88-vdW single point on a slab in our DFT code, with a search for lower electronic states, 2 runs (68 to 77 atoms): 58 to 75 s each on 16 vCPUs (AMD EPYC, Intel Xeon).", "RPBE single point on a slab in our DFT code, with a search for lower electronic states, 2 runs (68 to 77 atoms): 22 to 81 s each on 16 vCPUs (AMD EPYC, Intel Xeon).", "rev-vdW-DF2 force constants of an adsorbate by finite differences in our DFT code, 2 runs (77 atoms): 393 to 431 s each on 16 vCPUs (Intel Xeon)."]}